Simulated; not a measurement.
{"formula": "SrCa5S6", "space_group": "C2/m", "property": "point defect", "of": {"defect": "F on S's site", "site": ["S", "8j", 0.2446, 0.3294, 0.746]}, "method": {"name": "r²SCAN supercell at one k-point, searched from several starting structures in PBEsol, corrected for its size, and set against HSE06's band edges", "program": "VASP 6.6.1, with our DFT code for the band edges and the permittivity, and pydefect 0.10.1 for the correction"}, "notes": ["The remaining notes are on the crystal's structure and ground state.", "The gap in r²SCAN is typically 20 to 30% too narrow, by our tests."], "caution": "Some of these results are doubtful; see the notes after them.", "values": {"host_band_gap_eV": 3.42, "stable_charges": [1, 0], "transition_levels": [{"charges": "+1/0", "above_valence_band_eV": 3.38, "below_conduction_band_eV": 0.05, "kind": "shallow donor"}], "formation_energy_with_fermi_level_at_valence_band_top_eV": {"+1": -2.19, "0": 1.19, "-1": 5.25}, "formation_energy_with_fermi_level_in_mid_gap_eV": -0.47, "growth_for_these_energies": {"favours_the_defect": "most", "chemical_potentials_from_elements_at_0_K_eV": {"F": -6.37, "S": -4.92}, "in_equilibrium_with": ["the phases into which the crystal would decompose, in its place", "elemental Ca", "solid CaS from the Materials Project", "solid CaF₂ from the Materials Project"]}}, "structure": {"cell": {"a": 7.053, "b": 12.215, "c": 7.05, "beta": 109.49}, "sites": [["Sr", "2a", 0, 0, 0], ["Ca", "2d", 0, 0.5, 0.5], ["Ca", "4g", 0, 0.3331, 0], ["Ca", "4h", 0, 0.1664, 0.5], ["S", "4i", 0.2561, 0, 0.7447], ["S", "8j", 0.2446, 0.3294, 0.746]], "relaxed_in": "r²SCAN", "starting_structure": "a calculated one from the Alexandria database"}, "ground_state": {"method": "r²SCAN", "program": "our DFT code", "energy_above_hull_meV_per_atom": 10, "magnetic_order": "none"}, "notes_on_the_results": {"notes": ["Charges from +1 to −1 were calculated, in a supercell of 48 atoms whose images lie 10.8 Å apart. There, at one mean-value k-point, away from Γ, VASP relaxed 13 defect structures with PBEsol, and then, with r²SCAN, the best at each charge that the defect held. A relaxation stops, often at its first step in the second functional, once it is predicted to gain under 4 meV more in the first or 8 meV in the second, and that gain is counted. One that runs out of steps may have up to 50 meV left. The size correction (after Kumagai and Oba) uses a static permittivity of 11.0. Of two sites it is on the one that is lowest at a charge of +1, by 0.01 eV in PBEsol. Its other charges were started only there, and on another site its levels may differ.", "Aligned by the mean electrostatic potential, HSE06's valence-band top lies 0.40 eV below r²SCAN's, and its conduction-band bottom 0.21 eV above r²SCAN's, whose gap is 2.82 eV with the supercell's settings. Unless it is said below, a deep level stays put while those edges move, so its depth changes by that edge's shift.", "The level (+1/0) is shallow: no deeper state of its electron was found by a search that began in PBEsol, and a hydrogen-like model with a calculated band mass of 0.43 free-electron masses binds it by roughly 0.048 eV. No negative state was found to be stable in the gap (though the crossing (+1/−1) lies only 0.29 eV inside the conduction band).", "At a charge of +1, it has 2 Ca at 2.46 to 2.49 Å and 1 Sr at 2.57 Å, where S had 5 Ca at 2.82 to 2.89 Å and 1 Sr at 2.94 Å (of which 3 Ca are now 3.29 to 3.49 Å away), and lies 0.6 Å off the site.", "At a charge of −1 it or the atoms near it can rearrange, but the best such structure that was found misses being stable by 0.63 eV where it comes nearest: it has 3 Ca at 2.26 Å and 1 Sr at 2.79 Å, where S had 5 Ca at 2.82 to 2.89 Å and 1 Sr at 2.94 Å (of which 1 Sr is now 4.32 Å away and 2 Ca are now 4.39 to 4.43 Å away), and lies 2.0 Å off the site.", "These energies put the crystal 10 meV per atom above its competing phases of other formulas, which is within the functional's error, so it is taken as level with them, which narrows the chemical potentials' range or fixes them.", "At a charge of −1 the extra electrons spread widely from each of the search's usual starting structures that settled in PBEsol, whose conduction band lies too low. So four distorted starting structures were relaxed again at a k-point where that band lies 0.42 eV higher. The lowest structure that kept those electrons localised was relaxed in r²SCAN at the usual k-point, and kept them there too.", "F₂ is taken as no richer than at 1000 K and 1 bar, and all else is at 0 K. With the Fermi level less than 2.19 eV above the valence-band top its energy is below zero, so it would form until it had pushed the Fermi level back.", "Only the nearest neighbours are listed, so longer bonds may be left out. HSE06 often makes so wide a gap too narrow, by a few tenths of an eV or, in the widest, by over 2 eV, so levels may lie further from one edge or both than is given, and one just inside the true gap may be missed. The edges' error also passes into the formation energies of charged states, and of those with a shallow or localised carrier."], "on_the_method": {"known_error": "Twenty donors' levels were 0.15 eV from measured ones on average, but the seven deeper than 0.1 eV were 0.4 off and the worst 1.4; formation energies were 0.5 eV off for Schottky and Frenkel pairs, nearly all in halides, and a like calculation of neutral oxygen vacancies was 0.8 eV off."}}, "run_times": {"this_property": ["Our DFT code, r²SCAN single point (12 atoms, 36 k-points): 7 s on 4 vCPUs (AMD EPYC).", "Our DFT code, HSE06 single point with band energies (12 atoms, 36 k-points, bands at 1 k-point): 30 s on 16 vCPUs (AMD EPYC).", "Our DFT code, r²SCAN single point with band energies (12 atoms, 4×4×4 k-mesh, bands at 4 k-points): 8 s on 4 vCPUs (AMD EPYC).", "Our DFT code, r²SCAN DFPT Γ-point phonons, permittivity and Born charges with their ground state (12 atoms, 36 k-points, further k-points of its own for the field's response): 26 s on 16 vCPUs (AMD EPYC).", "pydefect, finite-size charge corrections, 12 runs: 2 to 4 s each on 4 vCPUs, summing to 37 s.", "Its runs, timed or not, include those on the perfect crystal, and any on an element, but not those behind its hull of competing phases."]}}